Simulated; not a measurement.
{"material": "amorphous SiO₂/largely crystalline HfO₂ with an oxide layer of 75% Ba and 25% Cs", "family": "dipole layers between amorphous silica and largely crystalline hafnia", "design": {"dopant": "Ba", "codopant": "Cs", "share": 25}, "added_cations_1e14_per_cm2": {"Ba": 5.44, "Cs": 1.81}, "method": "Learned potentials made this structure. NEP89 quenched the two films, and PET-MAD relaxed them, and then, with every mass set to 25 u, melted the middle of the stack at 5000 K, held it at 3200 K for 4.5 ps, cooled it to 1400 K in 9 ps and then to 100 K, and relaxed it. r²SCAN at 500 eV (PAW, Γ point, dipole correction) then relaxed it for up to 12 steps, towards 0.12 eV/Å. Atoms tagged 0 stayed where the potentials put them, and those tagged 2 moved as one body. The undoped stacks' and crystalline oxides' values were calculated beforehand in the DFT code, with the same PAW files. A threshold shift is the vacuum step of a blank, which is the same stack with a layer of HfO₂, less this stack's.", "check_against_measurements": "This method missed its check: for six elements, differences between mean shifts were 0.32 V off, where 0.25 was allowed and predicting no change gives 0.44. That supports a large change's direction, and not its size. The other quantities are unchecked. No measured shift was compared for Ba. No measured shift was compared for Cs.", "limits": "There is no silicon channel, gate metal or fixed charge, and the layer was put at the interface by hand. The potentials have no explicit long-range electrostatics. PET-MAD's energies favour large dipoles more than r²SCAN's do, so it probably exaggerates differences between layers. The slab's free faces can set its gap. The melt's height is fixed by an assumed volume for each oxide, which the added thickness mostly repeats.", "note": "This is one small glass. Its step scatters from glass to glass by 0.6 to 1.2 V, depending on the layer, so only the mean of many is a prediction. A state's shares are as the DFT code divides it among the atoms, and another division would give other shares.", "zero_of_the_shifts": "The blank only adds HfO₂ to HfO₂, which should shift nothing, yet its vacuum step lies 0.26 ± 0.05 V from that of the stack with no layer, for an unknown cause. So the zero of these shifts is unsure by about that much, and those from the blank were mostly more negative than the measured ones.", "threshold_shift_of_all_cells_V": {"mean": -1.542, "standard_error": 0.089, "cells": 127, "mean_from_the_stack_with_no_layer": -1.273}, "r2SCAN": {"vacuum_step_hafnia_less_silica_eV": 0.727, "slab_gap_eV": 3.418, "highest_filled_state_shares": {"O": 0.94, "Si": 0.0, "Hf": 0.05, "Ba": 0.01, "Cs": 0.0}, "lowest_empty_state_shares": {"O": 0.64, "Si": 0.34, "Hf": 0.0, "Ba": 0.02, "Cs": 0.0}, "threshold_shift_V": -2.549, "largest_force_left_eV_per_angstrom": 0.061, "dopants": {"Ba": {"effective_coordination_number": 5.35, "oxygen_bond_angstrom": 2.687, "share_of_its_oxygens_on_Si": 0.62, "share_of_its_oxygens_on_Hf": 0.42}, "Cs": {"effective_coordination_number": 8.55, "oxygen_bond_angstrom": 3.125, "share_of_its_oxygens_on_Si": 0.23, "share_of_its_oxygens_on_Hf": 0.77}}, "Si_O_Si_bridges": 44, "oxygens_on_one_Si": 8, "O_O_bonds": 0}, "structure_from_the_learned_potentials": {"cell_angstrom": [10.5, 10.5, 30.0], "elements": "O O Si O O O O O O Si Si Si Si O O Si O Si O O O Si Si O O Si O O Si O O O O Si O Si Si O O Si O O O O O O O O Si O O O Si O O O O Si Si Si Si O Si Si O O O O O Si O O Hf O O Hf O Hf Hf O O O Hf Hf O O Hf O Hf O Hf O O O Hf O Hf O O O O O Hf O O O O O O O O O O O O O O O O Hf O O Hf Hf O O O Hf O O Hf Hf O O O Hf O O Hf Hf O Hf Hf Hf O Ba Ba O O Cs Ba Ba O O O Cs Ba Ba O", "tags": "110010010100100011101110111010101001111001101001011001010110000100111010212121212121211122222212111112212222111211112111111211222211222212212122111111111111111", "positions_angstrom": [[0.943, 2.289, 13.366], [4.416, 8.387, 10.072], [0.344, 5.976, 6.338], [9.718, 9.804, 5.526], [4.61, 2.142, 10.472], [4.152, 6.838, 8.025], [7.251, 0.693, 5.41], [8.472, 4.138, 11.593], [0.529, 8.757, 7.645], [7.62, 7.752, 12.627], [0.458, 9.596, 9.017], [3.5, 6.407, 6.598], [4.154, 5.014, 12.159], [6.832, 5.11, 6.888], [0.654, 3.058, 8.069], [5.507, 4.121, 6.756], [7.082, 10.292, 9.874], [5.283, 3.429, 14.444], [7.934, 5.577, 9.299], [6.113, 8.684, 8.03], [1.463, 2.119, 10.658], [5.45, 3.382, 9.849], [8.817, 5.532, 10.688], [4.323, 5.068, 6.141], [10.376, 5.385, 10.442], [0.688, 9.072, 11.335], [5.53, 2.458, 13.082], [5.189, 3.599, 8.264], [0.47, 2.079, 9.384], [5.562, 2.706, 5.884], [4.884, 4.831, 13.62], [8.28, 10.356, 7.614], [7.984, 9.369, 12.316], [6.818, 10.139, 8.297], [4.544, 0.043, 5.494], [1.629, 1.46, 12.19], [4.732, 1.556, 11.975], [6.132, 7.699, 11.976], [9.899, 9.322, 10.246], [5.759, 1.071, 6.048], [3.595, 9.379, 7.645], [3.832, 6.609, 11.912], [6.982, 2.912, 9.898], [9.48, 6.137, 7.267], [3.235, 1.227, 12.465], [8.721, 3.647, 7.618], [3.735, 7.748, 5.636], [1.698, 9.014, 9.972], [0.486, 8.895, 6.011], [9.492, 2.322, 9.93], [8.482, 6.774, 11.64], [1.92, 6.02, 6.815], [4.563, 8.34, 8.449], [8.026, 1.419, 11.818], [1.916, 9.595, 5.566], [5.096, 4.638, 10.827], [0.292, 7.362, 5.441], [4.595, 8.059, 11.709], [7.244, 0.026, 11.464], [8.717, 0.44, 6.142], [3.476, 9.358, 6.016], [0.119, 4.393, 5.859], [10.071, 3.192, 6.853], [8.249, 2.702, 10.854], [9.642, 1.796, 6.141], [0.574, 0.648, 8.641], [3.912, 8.966, 12.808], [0.944, 10.451, 12.166], [5.698, 0.228, 11.974], [8.234, 5.179, 7.755], [7.837, 7.405, 14.145], [5.866, 0.78, 7.644], [6.551, 5.909, 23.063], [2.405, 10.268, 15.87], [4.803, 7.023, 22.772], [2.618, 6.152, 17.361], [6.55, 4.536, 24.535], [4.732, 4.793, 20.177], [1.304, 3.246, 24.163], [2.013, 8.401, 19.571], [3.053, 4.537, 24.534], [4.356, 10.247, 18.39], [8.303, 8.496, 24.159], [2.53, 9.397, 17.602], [1.305, 9.751, 22.576], [5.982, 1.695, 18.341], [8.3, 5.051, 20.001], [6.516, 5.644, 20.864], [3.051, 5.909, 23.06], [3.052, 9.786, 24.535], [10.052, 0.663, 23.059], [10.052, 4.539, 24.536], [3.053, 2.096, 24.589], [6.553, 7.346, 24.588], [1.274, 9.994, 20.451], [1.304, 4.5, 22.579], [7.341, 2.699, 17.137], [10.183, 5.905, 20.858], [4.234, 5.403, 18.344], [6.202, 8.933, 16.4], [3.044, 0.444, 20.889], [8.301, 4.501, 22.58], [8.303, 3.245, 24.162], [2.085, 5.313, 15.713], [10.053, 2.098, 24.587], [3.052, 7.345, 24.585], [4.803, 1.774, 22.772], [10.053, 7.349, 24.587], [1.452, 2.879, 19.21], [6.494, 0.513, 20.907], [2.693, 4.406, 12.016], [8.301, 9.75, 22.575], [9.396, 2.651, 17.261], [8.834, 6.422, 18.621], [3.556, 7.817, 16.831], [9.653, 3.509, 20.129], [8.302, 7.025, 22.771], [2.995, 5.459, 20.925], [4.166, 2.643, 15.26], [6.583, 10.241, 17.75], [10.092, 0.735, 20.875], [7.209, 4.179, 18.59], [10.162, 1.908, 18.971], [6.552, 0.66, 23.062], [1.276, 5.604, 18.804], [4.329, 2.95, 20.168], [10.052, 9.789, 24.528], [1.304, 8.496, 24.159], [4.802, 9.747, 22.578], [1.304, 1.777, 22.772], [8.312, 9.987, 20.375], [1.152, 4.408, 20.414], [4.803, 4.498, 22.577], [6.553, 2.096, 24.588], [6.553, 9.787, 24.534], [4.803, 8.493, 24.161], [9.971, 8.765, 20.246], [8.302, 1.777, 22.771], [3.052, 0.66, 23.063], [0.091, 7.259, 19.063], [1.302, 7.026, 22.77], [4.802, 1.107, 19.951], [10.052, 5.911, 23.063], [4.803, 3.245, 24.161], [8.457, 0.665, 18.761], [4.926, 10.473, 14.797], [2.27, 7.885, 14.373], [0.8, 7.774, 12.22], [7.234, 8.912, 19.14], [4.785, 8.052, 20.204], [6.917, 6.594, 16.478], [2.071, 6.177, 9.941], [6.553, 3.714, 15.461], [1.093, 0.281, 18.55], [7.219, 0.921, 16.203], [9.494, 10.252, 14.87], [0.443, 4.755, 13.076], [1.882, 2.521, 16.084], [0.99, 7.807, 17.302]]}, "structure_after_r2SCAN": {"cell_angstrom": [10.5, 10.5, 30.0], "elements": "O O Si O O O O O O Si Si Si Si O O Si O Si O O O Si Si O O Si O O Si O O O O Si O Si Si O O Si O O O O O O O O Si O O O Si O O O O Si Si Si Si O Si Si O O O O O Si O O Hf O O Hf O Hf Hf O O O Hf Hf O O Hf O Hf O Hf O O O Hf O Hf O O O O O Hf O O O O O O O O O O O O O O O O Hf O O Hf Hf O O O Hf O O Hf Hf O O O Hf O O Hf Hf O Hf Hf Hf O Ba Ba O O Cs Ba Ba O O O Cs Ba Ba O", "tags": "110010010100100011101110111010101001111001101001011001010110000100111010212121212121211122222212111112212222111211112111111211222211222212212122111111111111111", "positions_angstrom": [[0.827, 2.213, 13.347], [4.413, 8.442, 10.041], [0.344, 5.976, 6.338], [9.718, 9.804, 5.526], [4.46, 2.093, 10.327], [4.152, 6.838, 8.025], [7.251, 0.693, 5.41], [8.355, 4.086, 11.573], [0.529, 8.757, 7.645], [7.501, 7.7, 12.599], [0.458, 9.596, 9.017], [3.5, 6.407, 6.598], [3.998, 5.006, 12.02], [6.832, 5.11, 6.888], [0.654, 3.058, 8.069], [5.507, 4.121, 6.756], [7.062, 10.299, 9.863], [5.033, 3.429, 14.256], [7.852, 5.547, 9.275], [6.113, 8.684, 8.03], [1.337, 2.073, 10.676], [5.382, 3.332, 9.831], [8.709, 5.473, 10.678], [4.323, 5.068, 6.141], [10.252, 5.288, 10.397], [0.567, 9.026, 11.28], [5.333, 2.502, 12.884], [5.189, 3.599, 8.264], [0.398, 2.071, 9.378], [5.562, 2.706, 5.884], [4.677, 4.871, 13.501], [8.28, 10.356, 7.614], [7.857, 9.307, 12.268], [6.818, 10.139, 8.297], [4.544, 0.043, 5.494], [1.494, 1.38, 12.178], [4.583, 1.522, 11.83], [5.982, 7.631, 12.031], [9.832, 9.311, 10.166], [5.759, 1.071, 6.048], [3.595, 9.379, 7.645], [3.691, 6.587, 11.712], [6.89, 2.804, 9.915], [9.48, 6.137, 7.267], [3.108, 1.147, 12.346], [8.721, 3.647, 7.618], [3.735, 7.748, 5.636], [1.664, 9.028, 9.987], [0.486, 8.895, 6.011], [9.396, 2.278, 9.879], [8.34, 6.737, 11.577], [1.92, 6.02, 6.815], [4.563, 8.34, 8.449], [7.975, 1.368, 11.835], [1.916, 9.595, 5.566], [5.029, 4.593, 10.779], [0.292, 7.362, 5.441], [4.48, 8.023, 11.646], [7.151, 0.006, 11.46], [8.717, 0.44, 6.142], [3.476, 9.358, 6.016], [0.119, 4.393, 5.859], [10.071, 3.192, 6.853], [8.174, 2.64, 10.85], [9.642, 1.796, 6.141], [0.574, 0.648, 8.641], [3.701, 8.933, 12.662], [0.818, 10.357, 12.176], [5.586, 0.221, 11.889], [8.234, 5.179, 7.755], [7.785, 7.338, 14.099], [5.866, 0.78, 7.644], [6.009, 5.927, 22.582], [1.936, 10.268, 15.512], [4.26, 7.041, 22.291], [2.148, 6.14, 17.009], [6.008, 4.554, 24.054], [4.223, 4.771, 19.78], [0.762, 3.264, 23.682], [1.496, 8.372, 19.145], [2.511, 4.555, 24.053], [3.816, 10.217, 17.966], [7.761, 8.514, 23.678], [2.002, 9.38, 17.239], [0.763, 9.769, 22.095], [5.406, 1.638, 17.896], [7.796, 5.01, 19.643], [5.992, 5.67, 20.405], [2.509, 5.927, 22.579], [2.51, 9.804, 24.054], [9.51, 0.681, 22.578], [9.51, 4.557, 24.055], [2.51, 2.114, 24.109], [6.01, 7.364, 24.107], [0.738, 9.952, 20.018], [0.762, 4.518, 22.098], [6.979, 2.554, 16.869], [9.665, 5.935, 20.396], [3.759, 5.376, 17.93], [5.653, 8.831, 16.037], [2.486, 0.45, 20.418], [7.758, 4.519, 22.099], [7.761, 3.263, 23.682], [1.707, 5.314, 15.332], [9.51, 2.116, 24.106], [2.509, 7.363, 24.104], [4.26, 1.792, 22.291], [9.51, 7.367, 24.106], [0.993, 2.922, 18.739], [5.963, 0.506, 20.43], [2.55, 4.391, 11.828], [7.759, 9.768, 22.094], [9.04, 2.619, 16.83], [8.287, 6.35, 18.191], [3.059, 7.812, 16.526], [9.209, 3.506, 19.747], [7.76, 7.043, 22.29], [2.473, 5.486, 20.446], [3.872, 2.666, 15.016], [6.022, 10.167, 17.346], [9.575, 0.736, 20.417], [6.747, 4.037, 18.292], [9.717, 1.928, 18.575], [6.01, 0.678, 22.581], [0.721, 5.614, 18.338], [3.773, 2.945, 19.694], [9.51, 9.807, 24.048], [0.761, 8.514, 23.678], [4.26, 9.765, 22.097], [0.762, 1.795, 22.291], [7.803, 10.057, 19.924], [0.65, 4.44, 19.962], [4.261, 4.516, 22.096], [6.011, 2.114, 24.107], [6.011, 9.805, 24.053], [4.261, 8.511, 23.68], [9.439, 8.788, 19.754], [7.76, 1.795, 22.29], [2.51, 0.678, 22.582], [-0.49, 7.25, 18.593], [0.76, 7.044, 22.289], [4.26, 1.108, 19.517], [9.509, 5.929, 22.582], [4.261, 3.263, 23.68], [7.89, 0.822, 18.35], [4.476, 10.518, 14.571], [1.929, 7.935, 14.144], [0.602, 7.644, 12.019], [6.826, 8.905, 18.68], [4.311, 8.043, 19.729], [6.455, 6.476, 16.202], [1.886, 6.165, 9.862], [6.306, 3.683, 15.242], [0.588, 0.298, 18.12], [6.754, 0.83, 15.829], [9.228, 10.189, 14.927], [0.325, 4.672, 13.108], [1.64, 2.467, 16.023], [0.439, 7.844, 16.857]]}, "run_times": ["melt and quench of 2 cells with the learned potential PET-MAD, 64 runs (159 atoms): 1,975 to 6,452 s each on 4 vCPUs (AMD EPYC, Intel Xeon).", "r²SCAN relaxation, 127 runs (159 atoms): 155 to 1,009 s each on 16 vCPUs (AMD EPYC, Intel Xeon).", "HSE06 single point, 4 runs (159 atoms): 439 to 896 s each on 16 vCPUs (AMD EPYC, Intel Xeon).", "r²SCAN relaxation (159 atoms): 468 s on 16 vCPUs (AMD EPYC)."]}